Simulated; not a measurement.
{"formula": "Ba2Au6Ge", "space_group": "P-3m1", "property": "optical response and colour of a metal", "method": {"name": "r²SCAN", "program": "dft", "known_error": "In our tests on 21 metals, its reflectance near 633 nm missed the measured one by 4 percentage points in the median, but by 19 to 28 in copper, TiN and AuAl₂, and in an earlier test by 38 in VN."}, "notes": ["The spectrum is that of independent particles, without local fields or spin–orbit coupling. The free electrons' damping isn't calculated, but taken as 0.1 eV. The transitions between bands are smeared by 0.1 eV, and their lifetimes, which would smooth peaks and dips, are left out.", "A reflectance is a flat surface's at normal incidence, and the colour is that of its mirror reflection in daylight. They and ε are means over polarisations. The film is free-standing and has that mean ε, and the sunlight is AM1.5G. The sphere is far smaller than the wavelength, and a value for a range is a mean over photon energy.", "r²SCAN puts the filled d bands of Au too high, so any transitions from them begin too low, in a true metal by some tenths of an eV.", "The lowest plasmon is taken as the first energy at which ε₁ rises through zero with an ε₂ under 2, or under 5 if that zero is sharp. The strongest peak of energy loss can lie far higher. Over 8 eV ε₁ often grazes zero, so the plasmon can be many eV wide, and another zero could have counted. Its energy hasn't been tested against measurement."], "structure": {"cell": {"a": 6.398, "c": 5.954}, "sites": [["Ba", "2d", "1/3", "2/3", 0.1648], ["Au", "6i", 0.1792, 0.8208, 0.6802], ["Ge", "1a", 0, 0, 0]], "relaxed_in": "r²SCAN", "starting_structure": "a calculated one from the Alexandria database"}, "values": {"unscreened_plasma_energy_of_free_electrons_eV": 4.29, "least_unscreened_plasma_energy_over_polarisations_eV": 3.81, "polarisation_of_plasmon_and_onset": "across c", "lowest_plasmon_eV": 10.5, "interband_onset_eV": null, "reflectance_percent": {"450 nm": 50, "550 nm": 60, "633 nm": 59, "650 nm": 59}, "permittivity_at_633_nm": {"ε1": -5.8, "ε2": 18}, "interband_ε2": {"0.5 eV": 63, "0.75 eV": 38, "1 eV": 31, "1.25 eV": 26, "1.5 eV": 21, "2 eV": 17, "3 eV": 8.5, "5 eV": 6.0}, "plasmonic_quality_−ε1/ε2_at_633_nm": 0.31, "colour_CIELAB": {"L*": 82, "a*": -4, "b*": 8, "C*": 9}, "sunlight_absorbed_by_an_opaque_piece_percent": 39, "daylight_through_a_10_nm_film_percent": 29, "width_of_hyperbolic_range_eV": 0.0, "absorption_of_a_small_sphere_in_water_um2_per_um3": {"400 to 700 nm": 23, "700 to 1350 nm": 6.0}, "mean_interband_ε2_from_800_to_2500_nm": 33}, "ground_state": {"method": "r²SCAN", "program": "dft", "energy_above_hull_meV_per_atom": 107, "magnetic_order": "none"}, "notes_on_the_results": {"notes": ["The free electrons' plasma energy is 4.29 eV (4.5 across c and 3.8 along c). The plasmon is given for light polarised across c, where the crystal conducts best. That polarisation's ε₁ first rises through zero at 4.32 eV, but with an ε₂ of 5.1 that is too damped to count as a plasmon. The lowest zero that is sharp, or has little loss, is the plasmon at 10.50 eV.", "Up to 8 eV, the mean ε₂ of the transitions between bands has a local peak of 6.3 at 4.7 eV. For light polarised across c, the ε₂ of the transitions between bands is already over 1 at 0.3 eV, the lowest energy that is looked at, so no onset is given. A clear window, in which it stays under 1 just above the plasmon, is looked for only where the plasmon lies under 5 eV.", "At 633 nm, by axis, ε is −2.9 + 18i across c and −12 + 18i along c. Depending on the polarisation, it reflects 56% across c and 67% along c, a contrast of 11 points.", "Between 0.5 and 5 eV, a small sphere of it in water absorbs with its most prominent peak at 3.95 eV, where its cross-section for each volume is 64 μm² per μm³ and ε is −1.7 + 5.1i for the polarisation that absorbs most. The sphere's plasmon needs ε₁ near −3.5 and a small ε₂.", "From 3.06 eV to 4.31 eV, ε₁ is negative for one polarisation and positive for another, and that is the widest of several such stretches. But to count as hyperbolic it has to be larger in size than ε₂ in both, and no such range is 0.05 eV wide. Within that stretch it comes nearest at 3.44 eV, where ε is −3.3 + 6.7i across c and 2.1 + 6.1i along c."]}, "run_times": {"this_property": ["r²SCAN single point with independent-particle optics (9 atoms, 384 k-points, 145 bands, k·p interpolation between the k-points): 2.3 min on 4 vCPUs (Intel Xeon)."]}}